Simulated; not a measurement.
{"material": "Si₀.₂₅Ge₀.₇₅/Ge on Si₀.₂₅Ge₀.₇₅(001)", "family": "junctions of silicon, germanium and tin", "design": {"substrate": "Si0.25Ge0.75", "face": "001", "first": "Si0.25Ge0.75", "second": "Ge"}, "junction": "Si₀.₂₅Ge₀.₇₅/Ge on Si₀.₂₅Ge₀.₇₅(001)", "substrate": "Si0.25Ge0.75", "face": "001", "method": "VASP. Each layer is strained to the substrate's lattice and relaxed in r²SCAN+rVV10. Its band edges are HSE06's, plus the shift that spin–orbit coupling gives the valence edge in r²SCAN. A superlattice of the two, relaxed in r²SCAN, lines them up. An alloy's conduction edge is the centre of its lowest unfolded valley. Its valence edge comes from the centre of its cell's three top levels, split again by the standard three-band formula, with its parents' calculated splitting under this strain and the cell's own strength of spin–orbit coupling.", "check_against_measurements": {"summary": "Against 19 measured junctions on (001), the barrier for holes missed by 0.10 eV on average, which passed narrowly. Most were measured by only one laboratory each, 17 have pure silicon as one side, and only three differ in tin, by up to 10%. The four barriers for electrons all join silicon to alloys with at most 35% germanium, so those in germanium-rich or tin alloys are unchecked, as are junctions of germanium with its tin alloys, the (110) face and the gaps.", "properties": {"barrier for holes": {"bar": "met", "least_change_taken_as_resolved": "0.2 eV"}, "barrier for electrons": {"bar": "missed, with only four measured junctions against the six needed, though those were 0.05 eV off on average", "least_change_taken_as_resolved": "0.2 eV"}}}, "limits": "The atoms are at rest and the interfaces abrupt. Each layer is taken as coherent and uniform, whether or not it could be grown so. This method's gaps are mostly too small, by up to about 0.3 eV in cubic III–V compounds, 0.5 in cubic II–VI ones and 0.9 in ZnO, so it can close a narrow gap that is really open. Against the centre of the top levels in cells of 256 atoms, in r²SCAN without spin–orbit coupling, an alloy's valence edge was mostly within 0.04 eV, but up to 0.12 too low in alloys of very unlike anions, whose highest, partly localised level lay up to 0.18 above it. The small cell also mixes the valleys, so the conduction edge can lie 0.3 eV above the cell's lowest level, and is then uncertain by about 0.1.", "definition": "A barrier is the step in energy that a carrier meets in passing from the first layer into the second, as the mean of the superlattice's two interfaces. For electrons it is the second layer's conduction edge less the first's, and for holes the first layer's valence edge less the second's.", "barriers_eV": {"HSE06": {"electrons": 0.034, "holes": -0.236}, "HSE06 with spin–orbit coupling": {"electrons": 0.034, "holes": -0.254}}, "alignment_as_calculated": "of type II, with electrons in the first layer and holes in the second, whose edges lie 0.67 eV apart, though its smaller barrier is near enough to zero for the method's error to change the type", "first_layer": {"material": "Si0.25Ge0.75", "cell": "one special quasirandom structure of 32 atoms", "unstrained_a_by_Vegards_law_A": 5.596, "mean_strain_in_plane_percent": 0.0, "strain_along_growth_axis_percent": -0.19, "mean_tensile_stress_in_plane_GPa": 0.2, "mean_bond_lengths_A": {"Ge–Ge": 2.441, "Si–Ge": 2.403, "Si–Si": 2.367}, "band_gap_eV": {"HSE06": 1.003, "HSE06 with spin–orbit coupling": 0.925}, "HSE06_valleys_above_conduction_edge_eV": {"Δ": [0.05, 0.04, 0.0], "X": [0.18, 0.15, 0.09], "L": [0.11, 0.12, 0.1, 0.13], "Γ": [0.69]}, "splitting_of_top_two_valence_bands_from_its_parents_under_this_strain_eV": 0.0, "small_cells_own_highest_level_above_the_valence_edge_eV": 0.003, "structure_before_relaxing": {"cell_A": [[7.914, 0.0, 0.0], [0.0, 7.914, 0.0], [0.0, 0.0, 11.192]], "symbols": ["Ge", "Ge", "Ge", "Ge", "Si", "Ge", "Ge", "Ge", "Ge", "Ge", "Ge", "Ge", "Si", "Si", "Ge", "Ge", "Ge", "Ge", "Ge", "Si", "Ge", "Ge", "Ge", "Ge", "Ge", "Ge", "Si", "Ge", "Si", "Ge", "Si", "Si"], "positions_A": [[0.0, 0.0, 0.7], [1.978, 0.0, 2.098], [1.978, 1.978, 3.498], [0.0, 1.978, 4.896], [0.0, 0.0, 6.296], [1.978, 0.0, 7.694], [1.978, 1.978, 9.094], [0.0, 1.978, 10.492], [0.0, 3.957, 0.7], [1.978, 3.957, 2.098], [1.978, 5.935, 3.498], [0.0, 5.935, 4.896], [0.0, 3.957, 6.296], [1.978, 3.957, 7.694], [1.978, 5.935, 9.094], [0.0, 5.935, 10.492], [3.957, 0.0, 0.7], [5.935, 0.0, 2.098], [5.935, 1.978, 3.498], [3.957, 1.978, 4.896], [3.957, 0.0, 6.296], [5.935, 0.0, 7.694], [5.935, 1.978, 9.094], [3.957, 1.978, 10.492], [3.957, 3.957, 0.7], [5.935, 3.957, 2.098], [5.935, 5.935, 3.498], [3.957, 5.935, 4.896], [3.957, 3.957, 6.296], [5.935, 3.957, 7.694], [5.935, 5.935, 9.094], [3.957, 5.935, 10.492]]}, "structure_after_relaxing": {"cell_A": [[7.914, 0.0, 0.0], [0.0, 7.914, 0.0], [0.0, 0.0, 11.171]], "symbols": ["Ge", "Ge", "Ge", "Ge", "Si", "Ge", "Ge", "Ge", "Ge", "Ge", "Ge", "Ge", "Si", "Si", "Ge", "Ge", "Ge", "Ge", "Ge", "Si", "Ge", "Ge", "Ge", "Ge", "Ge", "Ge", "Si", "Ge", "Si", "Ge", "Si", "Si"], "positions_A": [[-0.004, -0.005, 0.7], [1.989, -0.004, 2.1], [2.006, 1.983, 3.525], [-0.0, 1.983, 4.945], [-0.008, -0.012, 6.29], [1.959, -0.006, 7.651], [1.974, 2.008, 9.035], [-0.0, 1.987, 10.468], [-0.008, 3.963, 0.706], [1.984, 3.962, 2.094], [1.974, 5.932, 3.51], [-0.024, 5.93, 4.917], [0.017, 3.968, 6.311], [1.984, 3.962, 7.631], [2.005, 5.904, 9.051], [-0.023, 5.928, 10.438], [3.963, -0.035, 0.668], [5.927, -0.027, 2.13], [5.909, 1.987, 3.533], [3.957, 2.009, 4.921], [3.965, 0.02, 6.262], [5.955, -0.028, 7.68], [5.94, 1.983, 9.057], [3.958, 1.982, 10.46], [3.967, 3.992, 0.674], [5.931, 3.985, 2.125], [5.938, 5.928, 3.517], [3.979, 5.905, 4.894], [3.938, 3.94, 6.284], [5.928, 3.983, 7.657], [5.91, 5.93, 9.072], [3.979, 5.932, 10.431]]}}, "second_layer": {"material": "Ge", "cell": "four atoms", "unstrained_a_by_Vegards_law_A": 5.65, "mean_strain_in_plane_percent": -0.96, "strain_along_growth_axis_percent": 0.76, "mean_tensile_stress_in_plane_GPa": -1.5, "mean_bond_lengths_A": {"Ge–Ge": 2.437}, "band_gap_eV": {"HSE06": 0.8, "HSE06 with spin–orbit coupling": 0.704}, "HSE06_valleys_above_conduction_edge_eV": {"L": [0.0, 0.0, 0.0, 0.0], "Δ": [0.13, 0.13, 0.3], "Γ": [0.17], "X": [0.34, 0.34, 0.48]}, "r2SCAN_splitting_of_top_two_valence_bands_eV": 0.078, "structure_before_relaxing": {"cell_A": [[3.957, 0.0, 0.0], [0.0, 3.957, 0.0], [0.0, 0.0, 5.701]], "symbols": ["Ge", "Ge", "Ge", "Ge"], "positions_A": [[0.0, 0.0, 0.713], [1.978, 0.0, 2.138], [1.978, 1.978, 3.563], [0.0, 1.978, 4.989]]}, "structure_after_relaxing": {"cell_A": [[3.957, 0.0, 0.0], [0.0, 3.957, 0.0], [0.0, 0.0, 5.693]], "symbols": ["Ge", "Ge", "Ge", "Ge"], "positions_A": [[0.0, -0.0, 0.712], [1.978, 0.0, 2.135], [1.978, 1.978, 3.558], [-0.0, 1.978, 4.981]]}}, "superlattice_before_relaxing": {"cell_A": [[7.914, 0.0, 0.0], [0.0, 7.914, 0.0], [0.0, 0.0, 33.835]], "symbols": ["Ge", "Ge", "Ge", "Ge", "Si", "Ge", "Ge", "Ge", "Ge", "Ge", "Ge", "Ge", "Si", "Si", "Ge", "Ge", "Ge", "Ge", "Ge", "Si", "Ge", "Ge", "Ge", "Ge", "Ge", "Ge", "Si", "Ge", "Si", "Ge", "Si", "Si", "Ge", "Ge", "Ge", "Ge", "Ge", "Ge", "Ge", "Ge", "Ge", "Ge", "Ge", "Si", "Ge", "Ge", "Si", "Ge", "Ge", "Ge", "Ge", "Ge", "Ge", "Ge", "Ge", "Ge", "Ge", "Ge", "Ge", "Ge", "Ge", "Ge", "Ge", "Ge", "Ge", "Ge", "Ge", "Ge", "Ge", "Ge", "Ge", "Ge", "Ge", "Ge", "Ge", "Ge", "Ge", "Ge", "Ge", "Ge", "Ge", "Ge", "Ge", "Ge", "Ge", "Ge", "Ge", "Ge", "Ge", "Ge", "Ge", "Ge", "Ge", "Ge", "Ge", "Ge"], "positions_A": [[7.91, 7.909, 0.7], [1.989, 7.91, 2.1], [2.006, 1.983, 3.525], [7.913, 1.983, 4.945], [7.906, 7.902, 6.29], [1.959, 7.908, 7.651], [1.974, 2.008, 9.035], [7.914, 1.987, 10.468], [7.906, 3.963, 0.706], [1.984, 3.962, 2.094], [1.974, 5.932, 3.51], [7.89, 5.93, 4.917], [0.017, 3.968, 6.311], [1.984, 3.962, 7.631], [2.005, 5.904, 9.051], [7.891, 5.928, 10.438], [3.963, 7.879, 0.668], [5.927, 7.887, 2.13], [5.909, 1.987, 3.533], [3.957, 2.009, 4.921], [3.965, 0.02, 6.262], [5.955, 7.886, 7.68], [5.94, 1.983, 9.057], [3.958, 1.982, 10.46], [3.967, 3.992, 0.674], [5.931, 3.985, 2.125], [5.938, 5.928, 3.517], [3.979, 5.905, 4.894], [3.938, 3.94, 6.284], [5.928, 3.983, 7.657], [5.91, 5.93, 9.072], [3.979, 5.932, 10.431], [7.91, 7.909, 11.871], [1.989, 7.91, 13.271], [2.006, 1.983, 14.697], [7.913, 1.983, 16.116], [7.906, 3.963, 11.877], [1.984, 3.962, 13.265], [1.974, 5.932, 14.682], [7.89, 5.93, 16.088], [3.963, 7.879, 11.839], [5.927, 7.887, 13.302], [5.909, 1.987, 14.704], [3.957, 2.009, 16.092], [3.967, 3.992, 11.845], [5.931, 3.985, 13.297], [5.938, 5.928, 14.688], [3.979, 5.905, 16.066], [0.0, 0.0, 17.468], [1.978, 0.0, 18.892], [1.978, 1.978, 20.315], [0.0, 1.978, 21.738], [0.0, 0.0, 23.161], [1.978, 0.0, 24.584], [1.978, 1.978, 26.008], [0.0, 1.978, 27.431], [0.0, 0.0, 28.854], [1.978, 0.0, 30.277], [1.978, 1.978, 31.7], [0.0, 1.978, 33.124], [0.0, 3.957, 17.468], [1.978, 3.957, 18.892], [1.978, 5.935, 20.315], [0.0, 5.935, 21.738], [0.0, 3.957, 23.161], [1.978, 3.957, 24.584], [1.978, 5.935, 26.008], [0.0, 5.935, 27.431], [0.0, 3.957, 28.854], [1.978, 3.957, 30.277], [1.978, 5.935, 31.7], [0.0, 5.935, 33.124], [3.957, 0.0, 17.468], [5.935, 0.0, 18.892], [5.935, 1.978, 20.315], [3.957, 1.978, 21.738], [3.957, 0.0, 23.161], [5.935, 0.0, 24.584], [5.935, 1.978, 26.008], [3.957, 1.978, 27.431], [3.957, 0.0, 28.854], [5.935, 0.0, 30.277], [5.935, 1.978, 31.7], [3.957, 1.978, 33.124], [3.957, 3.957, 17.468], [5.935, 3.957, 18.892], [5.935, 5.935, 20.315], [3.957, 5.935, 21.738], [3.957, 3.957, 23.161], [5.935, 3.957, 24.584], [5.935, 5.935, 26.008], [3.957, 5.935, 27.431], [3.957, 3.957, 28.854], [5.935, 3.957, 30.277], [5.935, 5.935, 31.7], [3.957, 5.935, 33.124]]}, "superlattice_after_relaxing": {"cell_A": [[7.914, 0.0, 0.0], [0.0, 7.914, 0.0], [0.0, 0.0, 33.835]], "symbols": ["Ge", "Ge", "Ge", "Ge", "Si", "Ge", "Ge", "Ge", "Ge", "Ge", "Ge", "Ge", "Si", "Si", "Ge", "Ge", "Ge", "Ge", "Ge", "Si", "Ge", "Ge", "Ge", "Ge", "Ge", "Ge", "Si", "Ge", "Si", "Ge", "Si", "Si", "Ge", "Ge", "Ge", "Ge", "Ge", "Ge", "Ge", "Ge", "Ge", "Ge", "Ge", "Si", "Ge", "Ge", "Si", "Ge", "Ge", "Ge", "Ge", "Ge", "Ge", "Ge", "Ge", "Ge", "Ge", "Ge", "Ge", "Ge", "Ge", "Ge", "Ge", "Ge", "Ge", "Ge", "Ge", "Ge", "Ge", "Ge", "Ge", "Ge", "Ge", "Ge", "Ge", "Ge", "Ge", "Ge", "Ge", "Ge", "Ge", "Ge", "Ge", "Ge", "Ge", "Ge", "Ge", "Ge", "Ge", "Ge", "Ge", "Ge", "Ge", "Ge", "Ge", "Ge"], "positions_A": [[7.907, 7.917, 0.713], [1.983, 7.921, 2.117], [2.001, 1.985, 3.546], [7.912, 1.984, 4.959], [7.905, 7.9, 6.294], [1.959, 7.908, 7.651], [1.974, 2.01, 9.031], [7.914, 1.989, 10.464], [7.908, 3.954, 0.698], [1.977, 3.951, 2.106], [1.972, 5.931, 3.512], [7.89, 5.93, 4.921], [0.016, 3.971, 6.316], [1.984, 3.963, 7.63], [2.005, 5.903, 9.048], [7.891, 5.926, 10.432], [3.965, 7.91, 0.702], [5.931, 7.893, 2.15], [5.912, 1.99, 3.547], [3.958, 2.011, 4.929], [3.966, 0.019, 6.263], [5.955, 7.885, 7.681], [5.94, 1.984, 9.054], [3.957, 1.984, 10.453], [3.964, 3.962, 0.697], [5.938, 3.98, 2.13], [5.94, 5.925, 3.521], [3.979, 5.904, 4.895], [3.938, 3.942, 6.287], [5.927, 3.985, 7.658], [5.91, 5.93, 9.07], [3.979, 5.93, 10.422], [7.911, 7.908, 11.86], [1.991, 7.908, 13.256], [2.016, 1.979, 14.677], [7.915, 1.977, 16.069], [7.905, 3.965, 11.875], [1.99, 3.965, 13.258], [1.98, 5.937, 14.674], [7.885, 5.936, 16.062], [3.962, 7.877, 11.824], [5.925, 7.887, 13.28], [5.899, 1.978, 14.686], [3.956, 1.979, 16.084], [3.968, 3.994, 11.836], [5.926, 3.986, 13.292], [5.932, 5.938, 14.672], [3.984, 5.934, 16.063], [-0.004, -0.001, 17.49], [1.985, -0.001, 18.898], [1.979, 1.977, 20.321], [0.002, 1.979, 21.745], [0.001, -0.002, 23.163], [1.978, -0.001, 24.587], [1.978, 1.978, 26.008], [0.001, 1.978, 27.43], [0.001, -0.0, 28.85], [1.978, 0.002, 30.273], [1.978, 1.977, 31.701], [-0.007, 1.976, 33.116], [-0.004, 3.958, 17.488], [1.983, 3.957, 18.9], [1.982, 5.936, 20.321], [0.0, 5.934, 21.74], [0.001, 3.958, 23.165], [1.978, 3.957, 24.587], [1.979, 5.935, 26.008], [0.001, 5.935, 27.43], [0.001, 3.957, 28.851], [1.978, 3.955, 30.275], [1.975, 5.937, 31.692], [-0.001, 5.939, 33.12], [3.961, 0.021, 17.469], [5.929, 0.005, 18.907], [5.935, 1.977, 20.33], [3.955, 1.978, 21.746], [3.956, -0.001, 23.166], [5.936, -0.0, 24.586], [5.936, 1.978, 26.009], [3.957, 1.978, 27.43], [3.956, -0.0, 28.85], [5.936, 0.001, 30.268], [5.935, 1.977, 31.689], [3.964, 1.978, 33.118], [3.961, 3.934, 17.469], [5.931, 3.951, 18.908], [5.932, 5.936, 20.322], [3.957, 5.935, 21.746], [3.956, 3.957, 23.166], [5.936, 3.957, 24.586], [5.936, 5.935, 26.009], [3.956, 5.935, 27.43], [3.956, 3.957, 28.852], [5.936, 3.956, 30.271], [5.94, 5.937, 31.688], [3.958, 5.937, 33.107]]}, "run_times": ["r²SCAN+rVV10 relaxation of a strained layer in VASP, 2 runs (4 to 32 atoms): 183 to 1,491 s each on 16 vCPUs (AMD EPYC, Intel Xeon).", "r²SCAN and HSE06 levels of a strained layer in VASP, 2 runs (4 to 32 atoms): 183 to 3,359 s each on 16 vCPUs (AMD EPYC, Intel Xeon).", "r²SCAN levels of a strained layer, without and with spin–orbit coupling, in VASP, 2 runs (4 to 32 atoms): 90 to 682 s each on 16 vCPUs (AMD EPYC, Intel Xeon).", "r²SCAN relaxation of the superlattice in VASP (96 atoms): 905 s on 60 vCPUs (AMD EPYC)."]}